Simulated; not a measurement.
{"formula": "ZnPtF6", "space_group": "R-3", "property": "point defect", "of": {"defect": "Zn vacancy"}, "method": {"name": "r²SCAN supercell at one k-point, searched from several starting structures in PBEsol, corrected for its size, and set against HSE06's band edges", "program": "VASP 6.6.1, with our DFT code for the band edges and the permittivity, and pydefect 0.10.1 for the correction", "known_error": "This sort of defect wasn't checked systematically, but donors' levels deeper than 0.1 eV were 0.4 eV from measured ones on average, and anion vacancies' 0.6 eV, and localised holes were up to 0.8 eV too deep; formation energies were 0.5 eV off for Schottky and Frenkel pairs, nearly all in halides, and a like calculation of neutral oxygen vacancies was 0.8 eV off."}, "notes": ["Charges from +4 to −2 were calculated, in a supercell of 64 atoms whose images lie 9.9 Å apart. There, at one mean-value k-point, away from Γ, VASP relaxed 40 defect structures with PBEsol, and then, with r²SCAN, the best at each charge that the defect held. A relaxation stops, often at its first step in the second functional, once it is predicted to gain under 4 meV more in the first or 8 meV in the second, and that gain is counted. One that runs out of steps may have up to 50 meV left. The size correction (after Kumagai and Oba) uses a static permittivity of 5.3 to 6.1 by axis.", "The remaining notes are on the crystal's structure and ground state.", "In our tests on compounds of Rh, Ir, Pd, Pt or Au with oxygen or a halogen, the gap in r²SCAN was typically 30 to 50% narrower than HSE06's, which may itself be too wide.", "With spin–orbit coupling a gap in r²SCAN is usually too narrow, so it needn't be nearer the real one than the gap without."], "caution": "Some of these results are doubtful; see the notes after them.", "structure": {"cell": {"a": 4.97, "c": 13.79}, "sites": [["Zn", "3a", 0, 0, 0], ["Pt", "3b", 0, 0, 0.5], ["F", "18f", 0.0084, 0.3555, 0.2489]], "relaxed_in": "r²SCAN", "starting_structure": "a measured one from the Crystallography Open Database"}, "values": {"host_band_gap_eV": 4.36, "stable_charges": [0, -1, -2], "further_charges_may_be_stable": true, "transition_levels": [{"charges": "0/-1", "above_valence_band_eV": null, "below_conduction_band_eV": null}, {"charges": "-1/-2", "above_valence_band_eV": 2.32, "below_conduction_band_eV": 2.04, "kind": "hole localised at the defect"}], "formation_energy_with_fermi_level_at_valence_band_top_eV": {"0": 1.46, "-1": 3.05, "-2": 5.37}, "formation_energy_with_fermi_level_in_mid_gap_eV": 0.87, "growth_for_these_energies": {"favours_the_defect": "most", "chemical_potentials_from_elements_at_0_K_eV": {"Zn": -6.27}, "in_equilibrium_with": ["F₂ gas at 1000 K and 1 bar", "solid PtF₄ from the Materials Project"]}, "opposite_growth": {"chemical_potentials_from_elements_at_0_K_eV": {"Zn": -3.83}, "in_equilibrium_with": ["elemental Pt", "solid ZnF₂ from the Materials Project"], "adds_to_formation_energy_eV": 2.44}, "unpaired_electrons": {"0": 2, "-1": 1, "-2": 0}, "capture_of_a_carrier": {"charge_before": -1, "captures": "electron", "zero_phonon_line_eV": 2.04, "relaxation_energy_eV": 0.82, "mean_phonon_energy_meV": 65, "huang_rhys_factor": 12.7, "classical_barrier_to_nonradiative_capture_eV": 0.46, "emission_peak_if_radiative_eV": 1.23, "emission_width_at_300_K_eV": 0.59}}, "ground_state": {"method": "r²SCAN", "program": "our DFT code", "energy_above_hull_meV_per_atom": 0, "magnetic_order": "none"}, "notes_on_the_results": {"notes": ["Aligned by the mean electrostatic potential, HSE06's valence-band top lies 1.17 eV below r²SCAN's, and its conduction-band bottom 0.57 eV above r²SCAN's, whose gap is 2.62 eV with the supercell's settings. These values leave out spin–orbit coupling, which narrows the ground state's gap by 0.11 eV. Unless it is said below, a deep level stays put while those edges move, so its depth changes by that edge's shift.", "The level (0/−1) isn't settled, since if the localised hole comes out too deep, it comes out too near the valence band. The crossing (0/−2) doesn't depend on that, and lies 1.95 eV above the valence-band top. At the level (−1/−2) the hole is localised on and around one Pt (one with 6 F neighbours). Its energy is taken from the orbital that it empties, in the distorted cell with that orbital filled, since r²SCAN would spread it out, and moves with the valence-band top from r²SCAN to HSE06. It isn't clear whether one of its orbitals shifts with a band edge from r²SCAN to HSE06, which leaves its donor level (between 3.41 and 4.36 eV below the conduction-band bottom) unsettled.", "At a charge of −2, its 6 nearest F (at first 2.02 Å away) move about 0.1 Å outwards. At a charge of 0, with two unpaired electrons, its 6 nearest F (at first 2.02 Å away) move about 0.05 Å outwards. At a charge of +1, with three unpaired electrons, its 6 nearest F (at first 2.02 Å away) move about 0.05 Å outwards. At a charge of −1 the defect has the localised hole. 54% of its orbital is on one Pt, with 33% in all on two F nearby. The Pt's 6 bonds to F, of 1.91 to 1.99 Å, shorten by between 0.02 and 0.09 Å.", "At a charge of −1 the defect can capture an electron from the conduction-band bottom, which frees 2.04 eV. The atoms then move, by 2.5 amu^½ Å in mass-weighted distance, and give 0.82 eV to phonons, so the emission peaks at 1.23 eV. Of that relaxation, 0.32 eV is the correction for the cell's size, mostly for the ions' polarisation beyond it. The motion and its forces are only those within the cell. By the forces that set off that motion, the phonons' mean energy is 65 meV, and so the Huang–Rhys factor is 13. That makes the band 0.54 eV wide at half its height in the cold, and 0.59 eV at 300 K. The two states' parabolas cross 0.46 eV up, which is the classical barrier to capture without light. Any error in HSE06's gap passes into these energies. Stiff modes rule the phonons' mean energy, so the Huang–Rhys factor is a lower bound. The electron is taken from its band's edge, though by this method it first traps itself in this crystal, by 1.02 eV, which would lower the zero-phonon line by as much. In our tests in GaN, this method's emission peaks were 0.15 to 0.9 eV too low.", "At a charge of +4 at least one starting structure didn't settle, or rearranged the whole cell, and is left out. At a charge of 0 or above, the vacancy's holes can bond the anions around it in many ways. So further starting structures brought those anions together, or moved one towards the empty site. The most promising new structures, if any, were also relaxed in r²SCAN, and count where it finds them clearly lower. A still lower one isn't ruled out. This method has missed carriers that trap themselves on low-spin Co in its oxides, so it may miss one on Pt here, and a level near a band edge may in truth be deeper.", "The energy at a charge of +1 turns on whether one of its orbitals shifts with a band edge from r²SCAN to HSE06, so neither that nor its levels are settled. By this method a hole also traps itself in the perfect crystal, by 0.64 eV, so no more than the rest of its depth binds it to the defect. Whether a charge more positive than 0 is stable isn't known, since that turns on an energy that this method can't give.", "These numbers aren't settled, and are only for information. With the Fermi level at the valence-band top, the formation energy came out at 7.93 eV at a charge of +4, 3.54 eV at +3, 3.54 eV at +2 and 0.51 eV at +1. Counted from the valence-band top, the runs put the level (+1/0) at 0.95 eV and the level (0/−1) at 1.59 eV.", "F₂ is taken as no richer than at 1000 K and 1 bar, and all else is at 0 K. With the Fermi level less than 1.68 eV below the conduction-band bottom its energy is below zero, so it would form until it had pushed the Fermi level back.", "The size correction reaches 1.6 eV, so the energy at a charge of −2 is less sure. Each charge's spin was chosen at a k-point that splits degenerate levels, and in PBEsol unless another came close there, so a higher one may be the true one. In such a compound of Pt, HSE06's gap may be too wide as well as too narrow, and the levels' depths err with it. The edges' error also passes into the formation energies of charged states, and of those with a shallow or localised carrier."]}, "run_times": {"this_property": ["Our DFT code, r²SCAN single point (8 atoms, 98 k-points): 5 s on 4 vCPUs (AMD EPYC).", "Our DFT code, HSE06 single point with band energies (8 atoms, 98 k-points, bands at 1 k-point): 26 s on 16 vCPUs (AMD EPYC).", "Our DFT code, r²SCAN single point with band energies (8 atoms, 6×6×6 k-mesh, bands at 4 k-points): 6 s on 4 vCPUs (AMD EPYC).", "Our DFT code, r²SCAN DFPT Γ-point phonons, permittivity and Born charges with their ground state (8 atoms, 196 k-points, further k-points of its own for the field's response): 17 s on 16 vCPUs (AMD EPYC).", "pydefect, finite-size charge corrections, 44 runs: 1 to 4 s each on 4 vCPUs, summing to 1.7 min.", "Its runs, timed or not, include those on the perfect crystal, and any on an element, but not those behind its hull of competing phases."]}}